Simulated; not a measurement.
{"formula": "Ni5P2", "space_group": "Ibam", "property": "relaxed structure and formation energy", "method": {"name": "r²SCAN", "program": "dft", "known_error": "On compounds other than oxides and halides in our tests, it missed measured formation enthalpies by 0.06 eV per atom and volumes by 1.6% on average. Its competing phases and elements may have used any of our builds. Put on one zero, their energies agreed within 0.13 meV per atom in nine of ten, but about one magnetic run in fifty ended in another state."}, "notes": ["A learned potential took the relaxation's first steps, and DFT finished it. No distortion of lower symmetry was looked for, except any that an order of spins or orbitals brings, so the crystal may be unstable against one.", "The hull is built from a list of measured and predicted phases of these elements, in the same method. Most of those were relaxed by a learned potential and then loosely by DFT, which in a few left the potential's cell as it was.", "In our tests the cohesive energies of 22 transition metals missed by 0.4 eV per atom on average, and a compound carries its elements' errors in proportion.", "The states at the Fermi level are averaged over about 0.1 eV.", "A label such as Ni1 counts that element's sites, in the structure's order.", "The formation energy is relative to ferromagnetic fcc Ni and black P (measured enthalpies usually start from red P or else from white P, which lies higher)."], "structure": {"cell": {"a": 5.567, "b": 11.037, "c": 4.83}, "sites": [["Ni", "4a", 0, 0, 0.25], ["Ni", "8g", 0, 0.2286, 0.25], ["Ni", "8j", 0.1447, 0.4142, 0], ["P", "8j", 0.2408, 0.6209, 0]], "relaxed_in": "r²SCAN", "before_relaxation": {"source": "a guess, made by putting other elements into another crystal's structure, and relaxing or resizing it with learned potentials", "space_group": "Ibam", "cell": {"a": 5.541, "b": 10.955, "c": 4.886}, "sites": [["Ni", "4a", 0, 0, 0.25], ["Ni", "8g", 0, 0.2284, 0.25], ["Ni", "8j", 0.1477, 0.4134, 0], ["P", "8j", 0.2398, 0.6205, 0]]}}, "values": {"formation_energy_eV_per_atom": -0.449, "energy_above_hull_meV_per_atom": 27, "cohesive_energy_eV_per_atom": 4.74, "band_gap_eV": 0.0, "states_at_fermi_level_per_eV_per_atom": 0.52, "unenhanced_sommerfeld_coefficient_mJ_per_K2_per_mol_of_atoms": 1.24, "density_g_per_cm3": 7.95, "volume_Å3_per_atom": 10.6, "magnetic_order": "none", "dimensions_of_bonding": 3, "is_polar": false, "nearest_neighbours_Å": {"Ni–P": 2.18}, "neighbours": {"Ni1": "4 P at 2.31 Å and 8 Ni (2 at 2.41, 4 at 2.50 and 2 at 2.52 Å) [NiP₄ tetrahedron, angles 103 to 117°]", "Ni2": "4 P (2 at 2.23 and 2 at 2.45 Å) and 9 Ni at 2.41 to 2.82 Å [NiP₄ tetrahedron, uneven bonds, angles 95 to 117°]", "Ni3": "4 P (1 at 2.18, 1 at 2.34 and 2 at 2.50 Å) and 7 Ni at 2.49 to 2.80 Å", "P": "10 Ni at 2.18 to 2.50 Å"}, "lowest_mixture_of_other_formulas": [{"formula": "Ni12P5", "space_group": "I4/m", "share_of_atoms": 0.809, "formation_energy_eV_per_atom": -0.485, "structure_is_from": "the Materials Project"}, {"formula": "Ni3P", "space_group": "I-4", "share_of_atoms": 0.191, "formation_energy_eV_per_atom": -0.438, "structure_is_from": "the Materials Project"}], "energy_above_that_mixture_meV_per_atom": 27}, "measured": ["Measured on Ni5P2 (phase not stated): density 7.5 g/cm³.", "Measured on Ni5P2 (phase not stated): formation enthalpy -97.7 kcal/mol (298 K).", "Measured on Ni5P2 (phase not stated): formation enthalpy -103.5 kcal/mol (298 K)."], "notes_on_the_results": {"notes": ["Through its 4 P, Ni1 shares edges with 8 Ni, and corners with 20 Ni (Ni–P–Ni 101 to 173°). Through its 4 P, Ni2 shares edges with 7 Ni, and corners with 22 Ni (Ni–P–Ni 72 to 173°). Through its 4 P, Ni3 shares edges with 9 Ni, and corners with 18 Ni (Ni–P–Ni 72 to 149°).", "Another structure of this formula, one from the Materials Project in space group P6_3cm, lies 11 meV per atom below the crystal. That structure has a formation energy of −0.460 eV per atom and 10.6 Å³ per atom, and is listed with 42 atoms in its primitive cell. On its own mesh of k-points, that structure's gap is zero in r²SCAN. The Materials Project or the COD lists a sample in that space group.", "The relaxed crystal is itself among the listed phases, one built by analogy.", "No lower state came from starting with parallel spins."]}, "run_times": {"relaxation_and_ground_state": ["The learned potential PET-OMat, first guess at the structure, which DFT may not use (14 atoms): 9 s on 4 vCPUs (Intel Xeon).", "r²SCAN single point, 4 runs (14 atoms): from 9 s (240 k-points, light settings) to 27 s (240 k-points, spin-polarised, light settings) on 4 vCPUs (Intel Xeon), summing to 72 s.", "r²SCAN single point (14 atoms, 600 k-points): 7 s on 16 vCPUs (Intel Xeon).", "r²SCAN relaxation (14 atoms, 256 k-points, 6 steps): 15 s on 16 vCPUs (Intel Xeon).", "r²SCAN single point with band energies (14 atoms, 320 k-points, bands at 233 k-points): 19 s on 16 vCPUs (Intel Xeon).", "Together these used 16 vCPU-minutes."]}}